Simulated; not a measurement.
{"step": "Si2H6* → 2 SiH3*", "covered_by": "Si*, 12 in the cell, or 8.9 a nm²", "face": "Mo₃Si(110)", "about": "Part of a network of reactions for the thermal atomic layer deposition of Mo3Si on itself. The slab was cut from the crystal at rev-vdW-DF2's lattice (a = 4.891 Å), and is 6.7 Å thick, with its lowest 44% of atoms held and Si outermost. In rev-vdW-DF2 it had the lowest surface energy of 15 endings of 5 low-index faces that aren't polar, each in its smallest cell, at chemical potentials midway between those of the film's equilibria with its two neighbouring solids. In rev-vdW-DF2's tests of this slab with Cl, CO and an adatom, a finer k-mesh than the energies' moved an energy of adsorption by up to 0.008 eV (0.5%), a wider cell (where the site was the same) by 0.005 eV (0.3%), and more held layers by 0.05 eV (3.1%), where the percentages are of those energies' mean size.", "method": "Plane-wave PAW DFT in our DFT code. rev-vdW-DF2 made the structures and vibrations, from starts that learned potentials proposed, and r²SCAN+rVV10, optB88-vdW and RPBE are single points on those structures. optB88-vdW is close kin to rev-vdW-DF2, so their agreement shows little. RPBE has no dispersion, so it binds large fragments too weakly, to the slab and to each other. A star marks what is adsorbed. Energies are electronic, with no zero-point energy unless they say so. PET-MAD ran with D3 dispersion. The slab is Mo48Si24, with its lowest 32 atoms held, in a cell of 1.35 nm² by 25 Å, with a dipole correction. Its k-mesh is 2×2 shifted for structures and 3×3 shifted for energies, which are extrapolated from a Gaussian smearing of 0.2 eV. Each energy had a search for lower electronic states. rev-vdW-DF2's also tested for a magnet, and the other methods have spin only where it found one. In a bond or a structure the slab's atoms are marked (s) and the layer's (l), and z is from the slab's highest atom under the layer alone. Atoms count as bonded within 1.22 times the sum of their covalent radii plus 0.1 Å, and hollows of different stacking aren't told apart. Wavenumbers are with the slab held still, so by the reduced mass the stretch of a bond to one of its atoms is too low, by up to about half where that atom is much the lighter. The layer is held still too, so the stretch of a heavy atom's bond to one of its light atoms can be several times too low. The layer serves as the surface. Its atoms stay near their places in the lowest arrangement found in which all touch the slab, and none of the slab's moves by over about 1.8 Å. Each energy is taken against that layer alone. Whatever the equation names is added to the whole layer. Whether such a layer would form, or last at a process's temperature, isn't tested here. Each reactant and product is at its lowest found, in a cell of its own with the whole layer. But Si2H6* was sought by landing the free molecule, so a lower form may lie behind a barrier. A path may pass through such a form, and the values still count from the given one.", "the_layer_alone_in_rev-vdW-DF2": {"copies_by_their_bonds": {"Si to 3 Mo and 2 Si": 6, "Si to 2 Mo and 2 Si": 4, "Si to 3 Mo and 1 Si": 2}, "contacts_of_bonding_length_between_copies": {"Si–Si": 9}}, "search": "The learned potential PET-MAD began 18 scans and 40 guesses with the bonds half made, and refined the lowest. DFT tried 3 of its lowest paths, and a lower one may exist. Moves between sites are taken to be faster than the step.", "known_errors": ["Against 15 barriers of small molecules on Ru, Rh, Ir and NiAl, derived from measurements (three are those of functionals that match molecular beams, one of them RPBE), the mean absolute error was 0.41 eV (46% of the mean size) in rev-vdW-DF2, 0.50 (55%) in r²SCAN+rVV10, 0.35 (39%) in optB88-vdW and 0.16 (18%) in RPBE. On average rev-vdW-DF2 put the 7 from the gas 0.56 eV (77%) too low, the 5 splittings on the surface 0.29 eV (31%) too low and the 3 recombinations 0.28 eV (22%) too high. In rev-vdW-DF2, 29 differences between them of over 0.2 eV (0.87 on average) were 58% off, and 86% had the right sign. So rev-vdW-DF2 missed our pass mark (0.2 eV and 25%, with differences under 50% off and 85% right in sign). RPBE met it. Trends between faces are barely tested. No measured case had a halogen, a precursor or a large ligand, or was on Mo or a silicide.", "That check is of clean faces. Among spectators only two values were checked, water's binding among O on Ru and CO's barrier to burning among O on Rh (with 0.44 of a layer, against the measured 0.5), and the mean absolute error was 0.18 eV (20% of the mean size) in rev-vdW-DF2, 0.33 (37%) in r²SCAN+rVV10, 0.18 (21%) in optB88-vdW and 0.27 (30%) in RPBE. These are too few for a pass.", "A lower arrangement may exist. A fragment that is no step's reactant has seldom had such a start.", "Of 161 random states and tops on covered faces, a search twice as long from another seed found one lower by over 0.1 eV for 29 (18%), by 1.12 eV at most, and only a higher one for 25. It found one for 1 of the 2 that had none.", "In 14 random cases with no spin in the narrower cells, VASP's r²SCAN+rVV10 gave the saddles' heights over their two ends within 0.008 eV of this program's on average (1.0% of their mean size), and 0.04 eV at worst."], "outcome": "The top is a saddle that was converged on DFT's forces, with a negative curvature along its mode. DFT relaxations from its two sides gave the structures before and after it. Those could stop at 0.05 eV/Å, so either may be a shelf and no true minimum.", "top_above_the_reactants_eV": {"covered": {"rev-vdW-DF2": 0.76, "r²SCAN+rVV10": 0.67, "optB88-vdW": 0.9, "RPBE": 0.85, "range": "0.23 eV, 29% of their mean size (0.23 eV without RPBE)"}, "clean": {"rev-vdW-DF2": 0.1, "r²SCAN+rVV10": 0.12, "optB88-vdW": 0.1, "RPBE": 0.11}}, "top_above_the_free_molecule_eV": {"covered": {"rev-vdW-DF2": 0.3, "r²SCAN+rVV10": 0.25, "optB88-vdW": 0.34, "RPBE": 1.08, "range": "0.83 eV, 169% of their mean size (0.09 eV without RPBE)", "signs": "agree"}, "clean": {"rev-vdW-DF2": -1.62, "r²SCAN+rVV10": -1.74, "optB88-vdW": -1.43, "RPBE": -0.71}}, "top_above_the_products_eV": {"covered": {"rev-vdW-DF2": 1.89, "r²SCAN+rVV10": 2.11, "optB88-vdW": 1.96, "RPBE": 2.03, "range": "0.22 eV, 11% of their mean size (0.22 eV without RPBE)"}, "clean": {"rev-vdW-DF2": 0.84, "r²SCAN+rVV10": 1.01, "optB88-vdW": 0.67, "RPBE": 0.76}}, "reaction_energy_eV": {"covered": {"rev-vdW-DF2": -1.13, "r²SCAN+rVV10": -1.44, "optB88-vdW": -1.06, "RPBE": -1.17, "range": "0.38 eV, 32% of their mean size (0.38 eV without RPBE)", "signs": "agree"}}, "rise_of_the_top_from_the_clean_face_eV": {"rev-vdW-DF2": 1.92, "r²SCAN+rVV10": 1.99, "optB88-vdW": 1.77, "RPBE": 1.78, "range": "0.22 eV, 12% of their mean size (0.22 eV without RPBE)", "signs": "agree"}, "rates": {"about": "By transition-state theory, at kT/h over the highest in free energy of the top and the two sides, with no tunnelling, diffusion or count of equivalent paths. Where two fragments meet, a constant is per site, and is to be multiplied by both coverages. The adsorbate's atoms vibrate harmonically on a rigid slab, with imaginary modes and those under 50 cm⁻¹ raised to that, which understates the entropy of what is loosely bound. They leave out the layer's own vibrations and the entropy of its arrangements.", "°C": [200, 300, 400], "forward": {"rev-vdW-DF2_zero_point_change_to_the_top_eV": -0.04, "rev-vdW-DF2_prefactor_over_the_top_at_300_°C_per_s": "2.3e+11", "log10_rate_constant_per_s": {"rev-vdW-DF2": [3.7, 5.0, 6.0], "r²SCAN+rVV10": [4.6, 5.8, 6.6], "optB88-vdW": [2.3, 3.8, 5.0], "RPBE": [2.7, 4.2, 5.3], "range": [2.3, 2.0, 1.6], "range_without_RPBE": [2.3, 2.0, 1.6]}}, "backward": {"rev-vdW-DF2_zero_point_change_to_the_top_eV": -0.05, "rev-vdW-DF2_prefactor_over_the_top_at_300_°C_per_s": "9.2e+11", "log10_rate_constant_per_s": {"rev-vdW-DF2": [-7.7, -4.2, -1.8], "r²SCAN+rVV10": [-10.0, -6.1, -3.4], "optB88-vdW": [-8.4, -4.8, -2.3], "RPBE": [-9.1, -5.4, -2.8], "range": [2.3, 1.9, 1.6], "range_without_RPBE": [2.3, 1.9, 1.6]}}, "from_the_gas": {"about": "Of an ideal gas that is trapped at every collision, and then either leaves or takes this step, on 15 sites a nm².", "collisions_per_site_and_s_at_10_Pa": [10000.0, 9300.0, 8600.0], "log10_chance_per_collision": {"rev-vdW-DF2": [-6.8, -6.1, -5.6], "r²SCAN+rVV10": [-6.2, -5.7, -5.2], "optB88-vdW": [-7.2, -6.5, -5.9], "RPBE": [-15.1, -13.0, -11.4], "range": [8.9, 7.3, 6.2], "range_without_RPBE": [1.0, 0.8, 0.7]}}}, "in_rev-vdW-DF2": {"apart": {"Si2H6*": "no bond to the slab", "SiH3*": "Si to 1 Si"}, "along_the_path": {"before": {"eV_against_the_top_on_the_structures_mesh": -0.65, "parting_Si1–Si5_Å": 2.35, "bonded": "no bond to the slab"}, "top": {"eV_against_the_top_on_the_structures_mesh": 0.0, "parting_Si1–Si5_Å": 2.59, "bonded": "Si to 1 Si (×2)"}, "after": {"eV_against_the_top_on_the_structures_mesh": -1.9, "parting_Si1–Si5_Å": 4.08, "bonded": "Si to 1 Si (×2)"}}, "at_the_top": {"bonds_to_the_slab_Å": {"Si1–Si(l)": [2.67], "Si5–Si(l)": [2.76]}, "own_bonds_Å": {"Si1–H2": 1.49, "Si1–H3": 1.51, "Si1–H4": 1.52, "Si1–Si5": 2.59, "Si5–H6": 1.49, "Si5–H7": 1.5, "Si5–H8": 1.49}, "bader_charge_e": 0.06, "bader_charges_e": {"Si1": 1.79, "H2": -0.64, "H3": -0.63, "H4": -0.61, "Si5": 2.02, "H6": -0.63, "H7": -0.62, "H8": -0.62}, "work_function_eV": {"the_layer_alone": 4.97, "with_it": 4.84}, "wavenumbers_cm-1": "308i 52 85 116 152 175 209 230 382 422 515 603 695 741 810 861 883 930 1993 2011 2044 2096 2145 2182", "structure_Å": "Si1 0.00 0.00 4.00; H2 0.00 1.39 4.54; H3 -1.39 -0.39 3.57; H4 0.19 -0.92 5.20; Si5 2.28 -1.01 3.31; H6 2.98 -1.17 4.62; H7 1.53 -2.23 2.87; H8 2.74 0.14 2.48; Si(l) 0.10 0.74 1.44; Si(l) 3.98 -2.15 1.46"}}, "notes": ["Si2H6* is bound differently on the clean face (Si to 2 Mo and 2 Si; H to 1 Mo; Si to 1 Mo and 1 Si; H to 1 Si), so the two faces' values are of unlike states.", "Si2H6* is taken as it lands from the gas, with no full bond from its Si to the slab. A form with one may be much lower, and may be the one in which it lands on another face.", "On the clean face, the Si–Si distance is already 2.95 Å in the minimum before the saddle, which is past what counts as a bond. ", "In RPBE the reactant lies above the free molecule at this structure, so barriers and rates from that state mean little there."], "run_times": ["a search for a fragment's layers with the learned potential PET-MAD (104 atoms): 2,033 s on 16 vCPUs (AMD EPYC).", "anneals by molecular dynamics, and relaxations with a learned potential, and not DFT (84 atoms): 94 s on one shared H100.", "relaxations with a learned potential, and not DFT (84 atoms): 1 s on one shared H100.", "rev-vdW-DF2 relaxation of a slab in our DFT code, 4 runs (84 atoms): 54 to 101 s each on 16 vCPUs (AMD EPYC).", "rev-vdW-DF2 single point on a slab in our DFT code, with a search for lower electronic states, 4 runs (84 to 92 atoms): 22 to 727 s each on 16 vCPUs (AMD EPYC, Intel Xeon).", "a search for a fragment's poses with the learned potential PET-MAD (92 atoms): 186 s on 16 vCPUs (AMD EPYC).", "a search for a step's saddles with the learned potential PET-MAD (92 atoms): 1,386 s on 16 vCPUs (Intel Xeon).", "rev-vdW-DF2 search for a saddle and its ends in our DFT code, with the learned potential PET-MAD choosing the steps (92 atoms): 805 s on 16 vCPUs (AMD EPYC).", "r²SCAN+rVV10 single point on a slab in our DFT code, with a search for lower electronic states, 2 runs (84 to 92 atoms): 233 to 323 s each on 16 vCPUs (Intel Xeon).", "optB88-vdW single point on a slab in our DFT code, with a search for lower electronic states, 2 runs (84 to 92 atoms): 49 to 70 s each on 16 vCPUs (AMD EPYC, Intel Xeon).", "RPBE single point on a slab in our DFT code, with a search for lower electronic states, 2 runs (84 to 92 atoms): 61 to 140 s each on 16 vCPUs (Intel Xeon).", "rev-vdW-DF2 force constants of an adsorbate by finite differences in our DFT code, 2 runs (92 atoms): 278 to 361 s each on 16 vCPUs (AMD EPYC)."]}